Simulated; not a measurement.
{"formula": "Tl(BF4)F", "space_group": "P-1", "property": "electric field gradients and quadrupole couplings", "method": {"name": "r²SCAN", "program": "dft", "known_error": "In our tests on 74 crystals, 83 quadrupole couplings of various elements lay typically 10% from the measured ones, and within 25% four times in five, though small ones can be far off."}, "notes": ["The gradients are for atoms at rest. Vzz is the tensor's principal value of largest size. A coupling is the size of eQVzz/h, for the isotope's tabulated quadrupole moment Q (Stone, IAEA, INDC(NDS)-0833, 2021). A site's number counts its element's sites in the structure's order.", "Spin–orbit coupling is left out, which can move the gradients at and beside Tl. In our tests it moved some heavy elements' by next to nothing, and Bi's in Bi₂Se₃ by over half.", "We haven't compared a gradient at Tl1 and Tl2 with measurement, so the known error doesn't cover it.", "The remaining notes are on the crystal's structure and ground state.", "The gap of a halide in r²SCAN is typically 25 to 35% too narrow, by our tests."], "caution": "Some of these results are doubtful; see the notes after them.", "values": {"sites": {"Tl1": {"Vzz_1e21_V_per_m2": 3.55, "asymmetry": 0.83}, "Tl2": {"Vzz_1e21_V_per_m2": -51.0, "asymmetry": 0.3}, "B": {"Vzz_1e21_V_per_m2": -0.73, "asymmetry": 0.86, "Vzz_axis": "at 26° to its shortest bond (to F)", "isotope": "11B", "quadrupole_coupling_size_MHz": 0.716, "highest_NQR_line_MHz": 0.4}, "F1": {"Vzz_1e21_V_per_m2": 14.6, "asymmetry": 0.03}, "F2": {"Vzz_1e21_V_per_m2": 14.3, "asymmetry": 0.45}, "F3": {"Vzz_1e21_V_per_m2": 13.4, "asymmetry": 0.36}, "F4": {"Vzz_1e21_V_per_m2": 14.8, "asymmetry": 0.11}, "F5": {"Vzz_1e21_V_per_m2": 21.0, "asymmetry": 0.14}}}, "structure": {"cell": {"a": 4.94, "b": 6.942, "c": 7.329, "alpha": 60.1, "beta": 81.6, "gamma": 83.99}, "sites": [["Tl", "1a", 0, 0, 0], ["Tl", "1h", 0.5, 0.5, 0.5], ["B", "2i", 0.0565, 0.3274, 0.3004], ["F", "2i", 0.142, 0.5321, 0.1409], ["F", "2i", 0.2362, 0.6745, 0.6719], ["F", "2i", 0.1317, 0.3022, 0.4964], ["F", "2i", 0.1631, 0.1542, 0.2724], ["F", "2i", 0.5105, 0.2234, 0.7778]], "relaxed_in": "r²SCAN", "starting_structure": "a calculated one from the Alexandria database"}, "ground_state": {"method": "r²SCAN", "program": "dft", "energy_above_hull_meV_per_atom": 24, "magnetic_order": "none"}, "notes_on_the_results": {"notes": ["By Löwdin's projections, B's p orbital along the axis of Vzz holds 0.53 electrons, and the two across it 0.50 each on average. These counts move charge from anions to cations, so they compare only between sites with like neighbours, and to about 0.03 electron. In our tests an imbalance of under 0.2 electron followed the gradient poorly.", "Where the asymmetry is near 1, Vzz's sign and axis say little."]}, "run_times": {"this_property": ["r²SCAN single point with electric field gradients (14 atoms, 200 k-points): 11 s on 16 vCPUs (Intel Xeon).", "r²SCAN single point (14 atoms, 200 k-points): 16 s on 16 vCPUs (Intel Xeon).", "Together these used 7.2 vCPU-minutes."]}}